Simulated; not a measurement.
{"formula": "FeMoSbO6", "space_group": "P4_2nm", "property": "refractive index and optical absorption", "method": {"name": "r²SCAN+U by independent particles, moved to HSE06's gap, without excitons, local fields, phonons or spin–orbit coupling", "program": "dft", "known_error": "We have no test on magnets, and in our tests on 54 other crystals with direct gaps over 1.2 eV, it missed the refractive index measured below the gap by 3% on average."}, "notes": ["In a magnet one shift for all transitions is crude, and those within an ion's own shell, which colour many such crystals, are missing. If p, d or f levels of Sb form a band edge, spin–orbit coupling mixes them, which can brighten a weak or forbidden transition, though not one that parity forbids, and can shrink the spread between polarisations.", "Spin–orbit coupling, which is left out, may change the gap and this spectrum.", "The onsets share the error of HSE06's gap. In our tests on 44 magnetic insulators of 3d metals, HSE06 missed the measured gap, mostly an edge of absorption, by 0.7 eV on average, and was usually too wide.", "The remaining notes are on the crystal's structure and ground state.", "The gap in r²SCAN+U may be too narrow, but a U on Mo or W can also open a gap in a crystal that is really a metal.", "r²SCAN+U can choose the wrong magnetic order, or give one to a crystal that really has none."], "caution": "Some of these results are doubtful; see the notes after them.", "values": {"refractive_index_at_long_wavelengths": 2.41, "electronic_permittivity": 5.79, "refractive_index_at_589_nm": 2.75, "refractive_index_at_589_nm_by_polarisation": {"across c": 2.82, "along c": 2.61}, "birefringence_at_long_wavelengths": 0.039, "birefringence_at_589_nm": 0.206, "abbe_number": null, "onset_of_direct_absorption_at_1_per_μm_eV": 2.0, "onset_above_band_gap_eV": 0.67, "onset_of_direct_absorption_at_10_per_μm_eV": 2.38, "direct_absorption_at_589_nm_per_μm": 2.2, "efficiency_of_an_ideal_solar_cell_0.5_μm_thick_by_direct_absorption_percent": 18.9}, "structure": {"cell": {"a": 4.633, "c": 9.487}, "sites": [["Fe", "2a", 0, 0, 0], ["Mo", "2a", 0, 0, 0.3345], ["Sb", "2a", 0, 0, 0.6648], ["O", "4c", 0.1896, 0.1896, 0.4976], ["O", "4c", 0.2015, 0.2015, 0.1728], ["O", "4c", 0.2082, 0.2082, 0.821]], "relaxed_in": "r²SCAN+U (U = 2.5 eV on Fe and 2.7 eV on Mo)", "starting_structure": "a calculated one from the Alexandria database"}, "ground_state": {"method": "r²SCAN+U", "program": "dft", "energy_above_hull_meV_per_atom": 34, "magnetic_order": "antiferromagnetic"}, "notes_on_the_results": {"notes": ["Every transition is moved up by 0.47 eV, which makes the least direct gap 1.33 eV, as in HSE06. That is also its band gap, to within 0.02 eV.", "The transition across r²SCAN+U's least direct gap is forbidden or nearly so: its Kane energy 2|p|²/m is under 0.01 eV. No transition at that point up to 3.0 eV higher has a mean Kane energy of 1 eV.", "Direct absorption that is under 1 per μm, but can still matter in a thick piece, begins at the least direct gap of 1.33 eV.", "Some polarisation reaches 1 per μm at 1.65 eV, but from 1.70 to 1.97 eV none does, and only at 2.07 eV do they all. By axis, it is first reached at 2.07 eV across c and 1.65 eV along c. In between, the strongest absorption falls back to 0.02 per μm, at 1.93 eV.", "Up to 8 eV, the mean ε₂, smoothed by 0.1 eV, has peaks of 3.5 at 2.6 eV, 5.8 at 4.9 eV and 4.0 at 6.5 eV.", "Light of 589 nm lies above the direct gap, so the index there is the real part of a complex one, which we haven't tested and which can change fast with the wavelength. The mean index rises by 0.1533 from 656 to 486 nm, for an Abbe number of 11.4, which doesn't count, since the crystal absorbs at or near those wavelengths.", "Sunlight (AM1.5G) offers 35.4 mA/cm² above the band gap of 1.32 eV, of which a film 500 nm thick on a mirror, with no reflection at its front, absorbs 20.3. With only the radiative loss of a perfect absorber with that gap, a film's efficiency would be 18.9%.", "A weaker band lies below the main absorption, and the onset at 1 per μm may be either's.", "HSE06 can hold up moments and open a false gap in a compound of a 4d or 5d metal that is really a metal, as many ruthenates and molybdates are."]}, "run_times": {"this_property": ["HSE06 single point with band energies, 2 runs (36 atoms, 32 k-points, bands at 4 k-points, spin-polarised): 89 s to 1.7 min each on 32 vCPUs (AMD EPYC).", "PBEsol+U single point, 2 runs (36 atoms, 9 k-points, spin-polarised): 12 s each on 4 vCPUs (AMD EPYC).", "PBEsol+U search for the lowest filling of the orbitals (36 atoms, 9 k-points, spin-polarised, light settings): 2.7 min on 4 vCPUs (AMD EPYC).", "r²SCAN+U single point with independent-particle optics (36 atoms, 100 k-points, 50-point k-mesh for the optics, 296 bands, k·p interpolation between the k-points, spin-polarised): 1.8 min on 16 vCPUs (AMD EPYC).", "r²SCAN+U single point with independent-particle optics (36 atoms, 100 k-points, 1 k-point for the optics, 85 empty bands, spin-polarised): 73 s on 16 vCPUs (AMD EPYC).", "Together these used 2.7 vCPU-hours."]}}